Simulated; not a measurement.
{"formula": "LaCu3Mn4O12", "space_group": "Im-3", "property": "plasma frequency and Fermi velocity", "method": {"name": "r²SCAN+U (U = 3 eV on Cu and 1.7 eV on Mn)", "program": "The DFT code and BoltzTraP2 26.3.1", "known_error": "In our tests on 28 metals, its plasma frequencies missed the measured ones by 13% in the median and were mostly too high, most of all in the magnets Fe and FeSn, at 1.7 and 2.6 times the measured."}, "notes": ["BoltzTraP2 interpolated the bands from 76 irreducible k-points. The sums over the Fermi surface are at 300 K, without spin–orbit coupling. The plasma frequency is Drude's, unscreened. All electrons are taken to have one mean free path λ, which isn't calculated. Correlations that make electrons heavier are left out.", "These figures depend on the U, and this method can leave a real Mott insulator metallic.", "These are the figures of the magnetic order that is given, and can change much with that order.", "The remaining notes are on the crystal's structure and ground state.", "r²SCAN+U can choose the wrong magnetic order, or give one to a crystal that really has none."], "caution": "The crystal's structure or ground state is in some doubt; see the notes after the results.", "structure": {"cell": {"a": 7.321}, "sites": [["La", "2a", 0, 0, 0], ["Cu", "6b", 0, 0.5, 0.5], ["Mn", "8c", 0.25, 0.25, 0.25], ["O", "24g", 0, 0.1822, 0.302]], "relaxed_in": "r²SCAN+U (U = 3 eV on Cu and 1.7 eV on Mn)", "starting_structure": "a calculated one from the Alexandria database"}, "values": {"plasma_frequency_eV": 2.03, "rms_fermi_velocity_1e5_m_per_s": 3.38, "resistivity_times_mean_free_path_1e-16_ohm_m2": 42.8, "spin_polarisation_of_current_percent": 100}, "ground_state": {"method": "r²SCAN+U", "program": "dft", "energy_above_hull_meV_per_atom": 0, "magnetic_order": "ferrimagnetic"}, "notes_on_the_results": {"notes": ["The mean plasma frequency is 2.03 eV for the majority spin and 0.00 eV for the minority spin, which add in squares. In these sums the two spins have 0.14 and 0.00 states per eV and atom. With one relaxation time, the current's spin polarisation is 100%, in favour of the majority spin.", "The remaining notes are on the crystal's structure and ground state.", "The crystal comes out as a metal with its U, which suits insulators: a U favours moments, and an order of charges or orbitals that would open a gap can be missed."]}, "run_times": {"this_property": ["r²SCAN+U single point with band energies, 3 runs (20 atoms, 8×8×8 k-mesh, spin-polarised): from 17 s (bands at 35 k-points) to 59 s (bands at 320 k-points) on 16 vCPUs (AMD EPYC), summing to 1.8 min.", "BoltzTraP2, band interpolation and Boltzmann transport, 2 runs (20 atoms, 5 bands): 3 s (35 irreducible k-points) and 3 s (76 irreducible k-points) on 4 vCPUs (Intel Xeon).", "Together these used 29 vCPU-minutes."]}}